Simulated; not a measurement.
{"guest": "I", "face": "PtSi(011)", "about": "I in place of Si, from the face inwards. That bears on whether it gathers at the face of a growing film of PtSi, or is buried in it. The face was cut from the crystal with a = 5.66, b = 3.63, c = 5.97 Å, with Si outermost.", "method": "Plane-wave PAW DFT in VASP 6.6.1, with its usual datasets at 450 eV. rev-vdW-DF2 made the structures, from the proposals of the learned potential PET-MAD. RPBE, BEEF-vdW and r²SCAN+rVV10 are single points on those, with all lengths scaled to each one's own lattice. The face is an ideal one, in a small cell with no other defect, and energies are electronic unless they say otherwise. The slab is Pt32Si32, 11.3 Å thick with its lowest 20 atoms held, in a cell of 0.79 nm² by 24.9 Å. Its k-mesh is 3×3 for structures and 4×4 shifted for energies, which are extrapolated from a Gaussian smearing of 0.2 eV, and have a dipole correction. The slab's runs have no spin, and each state was tested for a magnet from one start in rev-vdW-DF2. As the clean slab relaxed, an atom moved by 0.34 Å from the ideal cut. Against rev-vdW-DF2's, lengths are +0.7% in RPBE, +0.5% in BEEF-vdW, -0.5% in r²SCAN+rVV10. The guest is counted from HI less ½ H2, in the gas, and the atom that it replaces from solid Si, which needn't be in equilibrium with this compound.", "search": "One Si atom was replaced in each of 4 of its planes. At each site, PET-MAD relaxed 32 starts up to 1.5 Å off the site, and DFT the lowest one or two that stayed within 2.4 Å of it and left the other atoms on theirs. Any structure in which whole planes of the film had slid was set aside, even if lower, since these values are for the unfaulted film. The guest may be lower between the atoms, on top of the face, or where a neighbour has filled the site, none of which is sought here, and nor is any barrier.", "known_errors": ["Our check against measurements, mostly quoted ones, had only lone atoms in pure metals, with no halogen and only two on a lattice site. It added the interstitials' zero-point energies. For the deepest H's energy against the enthalpy of solution in the bulk, in 14 cases (H), rev-vdW-DF2 was off by a mean 0.11 eV (24% of their mean size), and by 21% in the changes between them, which met our mark. The first figure is 42% in RPBE, 52% in BEEF-vdW and 23% in r²SCAN+rVV10. For the face's state against the deepest, beside the enthalpy of segregation, in 15 cases (C, S, Si and H), rev-vdW-DF2 was off by a mean 0.29 eV (23% of their mean size), and by 56% in the changes between them, which missed our mark. The first figure is 25% in RPBE, 25% in BEEF-vdW and 30% in r²SCAN+rVV10. Those on a lattice site were off by 0.70 eV (50%) and 0.75 eV (79%), against measurements that we had marked beforehand as weak.", "In random samples, the differences between a case's states and tops moved by a mean 0.01 eV (1% of their mean size) and at most 0.10 eV, in 174 cases, with two more k-points each way in rev-vdW-DF2. Lone atoms' formation energies then moved by a mean 0.01 eV (1% of their mean size) and at most 0.14 eV, in 171 cases. The Bader charges' grid wasn't tested.", "Our DFT code, a second code with its own datasets, differed on the energies between states and tops by a mean 0.02 eV (1% of their mean size) and at most 0.14 eV, in 122 cases, and in r²SCAN+rVV10 by a mean 0.02 eV (1% of their mean size) and at most 0.15 eV, in 122 cases. It didn't repeat the formation energies.", "On lattice sites, a larger slab moved those differences in rev-vdW-DF2 by a mean 0.11 eV (13% of their mean size) and at most 0.53 eV, in 18 cases, and the formation energies by a mean 0.09 eV (5% of their mean size) and at most 0.59 eV, in 20 cases.", "Between the atoms, a larger slab moved those differences in rev-vdW-DF2 by a mean 0.08 eV (4% of their mean size) and at most 0.37 eV, in 9 cases, and the formation energies by a mean 0.05 eV (4% of their mean size) and at most 0.20 eV, in 9 cases.", "With three times the starts, on the same potential, 1 of 119 states and 1 of 15 tops were new or over 0.05 eV lower."], "sites": [{"site_under_the_outermost_atoms_Å": 0.0, "the_guest_lies": "beside or over the vacancy, rather than in it", "formation_energy_eV": {"rev-vdW-DF2": -0.84, "RPBE": -0.41, "BEEF-vdW": -0.85, "r²SCAN+rVV10": -0.94, "range": "0.53 eV, 70% of their mean size", "signs": "agree"}, "energy_over_that_at_5.1_Å_eV": {"rev-vdW-DF2": -4.35, "RPBE": -4.47, "BEEF-vdW": -4.48, "r²SCAN+rVV10": -4.94, "range": "0.59 eV, 13% of their mean size", "signs": "agree"}, "in_rev-vdW-DF2": {"move_off_the_site_Å": 2.24, "height_over_the_clean_face's_outermost_atoms_Å": 1.38, "nearest_neighbours_Å": {"Pt": [2.75, 2.86]}, "bader_charge_e": -0.15, "largest_move_of_a_film_atom_Å": 0.29, "it_and_its_neighbours_Å": "I 0.00 0.00 1.38; Pt 1.20 -0.97 -0.89; Pt -1.05 0.93 -1.11"}}, {"site_under_the_outermost_atoms_Å": 1.9, "outcome": "No minimum was found with the guest on that site. DFT's starts ended 3 with the guest over 2.4 Å from the site."}, {"site_under_the_outermost_atoms_Å": 3.1, "the_guest_lies": "in the site", "formation_energy_eV": {"rev-vdW-DF2": 3.57, "RPBE": 4.19, "BEEF-vdW": 3.71, "r²SCAN+rVV10": 4.14, "range": "0.62 eV, 16% of their mean size", "signs": "agree"}, "energy_over_that_at_5.1_Å_eV": {"rev-vdW-DF2": 0.06, "RPBE": 0.13, "BEEF-vdW": 0.08, "r²SCAN+rVV10": 0.15, "range": "0.09 eV, 86% of their mean size", "signs": "agree"}, "in_rev-vdW-DF2": {"move_off_the_site_Å": 0.3, "height_over_the_clean_face's_outermost_atoms_Å": -2.8, "nearest_neighbours_Å": {"Pt": [2.7, 2.75, 2.78, 2.81, 2.81, 2.81], "Si": [3.11, 3.22]}, "bader_charge_e": 0.3, "largest_move_of_a_film_atom_Å": 0.68, "it_and_its_neighbours_Å": "I 0.00 0.00 -2.80; Pt 2.34 0.37 -4.11; Pt -0.18 2.35 -4.22; Pt 0.69 -2.39 -4.03; Pt -2.53 0.30 -3.99; Pt -1.18 -0.85 -0.40; Pt 1.17 1.09 -0.48; Si -0.17 -2.89 -1.66; Si -1.49 -1.76 -5.04"}}, {"site_under_the_outermost_atoms_Å": 5.1, "the_guest_lies": "in the site", "formation_energy_eV": {"rev-vdW-DF2": 3.51, "RPBE": 4.06, "BEEF-vdW": 3.63, "r²SCAN+rVV10": 3.99, "range": "0.55 eV, 14% of their mean size", "signs": "agree"}, "in_rev-vdW-DF2": {"move_off_the_site_Å": 0.3, "height_over_the_clean_face's_outermost_atoms_Å": -4.99, "nearest_neighbours_Å": {"Pt": [2.67, 2.69, 2.74, 2.76, 2.79, 2.87], "Si": [3.2, 3.23]}, "bader_charge_e": 0.25, "largest_move_of_a_film_atom_Å": 0.81, "it_and_its_neighbours_Å": "I 0.00 0.00 -4.99; Pt -0.70 2.36 -3.95; Pt -1.21 -1.08 -7.12; Pt 0.34 -2.38 -3.67; Pt -2.25 -0.17 -3.40; Pt 2.56 -0.33 -3.94; Pt 1.11 0.97 -7.44; Si 0.14 2.97 -6.16; Si 1.55 1.87 -2.86"}}], "doubts": ["Some of these results are doubtful; see the notes after them."], "notes_on_the_results": {"doubts": ["The state at 0.0 Å isn't the lowest that was found. A structure with the guest over 2.4 Å from the site lies 0.19 eV lower, in rev-vdW-DF2 on the structures' mesh, and such structures weren't sought for themselves."]}, "run_times": ["rev-vdW-DF2 single points on a crystal at several volumes in VASP, 2 runs (2 to 8 atoms): 395 to 790 s each on 16 vCPUs (AMD EPYC).", "RPBE single points on a crystal at several volumes in VASP, 2 runs (2 to 8 atoms): 23 to 208 s each on 16 vCPUs (AMD EPYC).", "BEEF-vdW single points on a crystal at several volumes in VASP, 2 runs (2 to 8 atoms): 395 to 862 s each on 16 vCPUs (AMD EPYC).", "r²SCAN+rVV10 single points on a crystal at several volumes in VASP, 2 runs (2 to 8 atoms): 367 to 845 s each on 16 vCPUs (AMD EPYC).", "a search with the learned potential PET-MAD, 5 runs (64 atoms): 49 to 78 s each on 16 vCPUs (AMD EPYC, Intel Xeon).", "rev-vdW-DF2 relaxation of a slab in VASP, with the learned potential PET-MAD choosing the steps, 9 runs (64 atoms): 604 to 3,651 s each on 16 vCPUs (AMD EPYC).", "rev-vdW-DF2 single point on a slab in VASP, with Bader's charges by critic2, 4 runs (64 atoms): 338 to 565 s each on 16 vCPUs (AMD EPYC).", "RPBE, BEEF-vdW and r²SCAN+rVV10 single points on a slab in VASP, 4 runs (64 atoms): 1,931 to 2,623 s each on 16 vCPUs (AMD EPYC, Intel Xeon).", "rev-vdW-DF2 test for spin in VASP, 4 runs (64 atoms): 1,245 to 6,080 s each on 16 vCPUs (AMD EPYC, Intel Xeon).", "rev-vdW-DF2 relaxation of a molecule, and its single points in four functionals, in VASP, 2 runs (2 atoms): 132 to 291 s each on 16 vCPUs (AMD EPYC, Intel Xeon)."]}